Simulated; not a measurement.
{"material": "amorphous Zr₆₉Si₂₅Hf₆ oxide", "nominal_atomic_percent": {"Hf": 2.0, "O": 66.67, "Si": 8.33, "Zr": 23.0}, "how_its_cells_were_made": "The learned potential PET-MAD-S 1.6 cooled 6 melts of about 100 atoms (starting temperature 3900 to 4400 K) at 86 to 96 K/ps, with its pressure corrected to DFT's, to 45% of their starting temperature, and then to 300 K in a few ps. VASP, in r²SCAN+rVV10 without spin, then relaxed each glass's atoms and volume at 0 K. Springs kept the hot anions from pairing. So fast a quench leaves more disorder than a real glass has, and the composition may really crystallise or unmix.", "cell": "Number 1 of 6. One cell's values scatter about the glass's.", "atoms_in_the_cell": {"Hf": 2, "O": 66, "Si": 8, "Zr": 23}, "structure": {"method": "A learned potential's quench, last relaxed in r²SCAN+rVV10 by our DFT code.", "cubic_cell_side_angstrom": 10.676, "positions_angstrom": {"Hf": [[5.88, 4.72, 5.19], [1.64, 0.84, 9.51]], "O": [[3.61, 3.34, 1.62], [4.09, 8.05, 8.38], [8.35, 0.38, 6.81], [4.96, 0.61, 2.34], [1.05, 6.1, 4.58], [0.68, 4.26, 1.69], [4.56, 5.5, 9.23], [2.27, 3.46, 4.06], [10.12, 5.43, 9.91], [1.15, 10.16, 7.98], [9.51, 10.29, 4.54], [10.49, 1.73, 2.84], [1.22, 7.67, 8.31], [6.12, 2.32, 10.65], [0.88, 1.84, 0.58], [1.08, 8.22, 3.13], [2.57, 6.09, 2.14], [9.52, 7.94, 5.85], [4.22, 5.93, 4.27], [7.82, 1.23, 2.53], [6.38, 0.3, 8.28], [4.17, 3.87, 6.06], [9.12, 7.22, 3.39], [1.71, 2.92, 9.14], [6.36, 0.19, 4.61], [9.37, 6.49, 7.73], [6.05, 7.42, 10.12], [7.0, 8.9, 1.89], [5.33, 3.45, 3.55], [7.62, 3.02, 8.28], [2.27, 7.85, 5.93], [10.47, 1.71, 7.86], [3.75, 8.93, 3.12], [7.66, 5.44, 9.31], [2.24, 5.43, 7.17], [10.36, 0.05, 9.98], [5.14, 9.92, 10.64], [3.38, 0.37, 8.3], [1.32, 10.28, 5.3], [4.53, 9.64, 6.06], [2.29, 0.45, 2.66], [4.62, 2.93, 8.66], [8.87, 7.82, 10.15], [10.33, 4.3, 6.92], [3.53, 7.36, 0.18], [7.29, 8.58, 4.76], [2.16, 5.17, 10.21], [9.63, 9.19, 8.05], [6.21, 4.91, 7.22], [7.92, 0.22, 10.46], [1.93, 9.64, 10.59], [3.31, 1.07, 0.13], [8.42, 5.9, 1.16], [9.29, 2.6, 10.3], [5.96, 4.75, 0.93], [10.29, 2.06, 5.45], [9.76, 4.58, 3.76], [7.26, 8.29, 7.44], [1.89, 2.83, 6.61], [7.78, 3.61, 2.29], [7.71, 6.07, 5.53], [0.79, 7.22, 0.63], [7.61, 3.53, 5.36], [6.44, 5.75, 3.16], [9.66, 9.93, 1.98], [3.6, 1.49, 5.12]], "Si": [[7.25, 5.1, 1.93], [2.19, 6.45, 0.53], [4.59, 7.12, 9.58], [8.82, 7.97, 7.39], [3.02, 2.96, 5.39], [0.26, 2.82, 6.72], [8.76, 6.19, 10.24], [8.35, 7.35, 4.78]], "Zr": [[4.88, 0.99, 9.45], [3.51, 9.98, 1.17], [6.57, 9.96, 6.48], [7.06, 9.05, 0.01], [10.37, 10.63, 6.45], [0.36, 3.78, 10.44], [7.9, 9.97, 3.3], [9.0, 2.86, 3.94], [0.07, 6.08, 2.85], [1.89, 2.51, 2.32], [0.75, 6.46, 6.67], [0.25, 8.69, 9.73], [4.35, 10.63, 4.23], [3.07, 4.22, 8.4], [6.13, 4.06, 9.43], [9.59, 1.05, 0.99], [0.56, 10.12, 3.41], [2.86, 9.2, 7.35], [8.4, 1.25, 8.74], [2.74, 7.36, 4.07], [4.4, 4.97, 2.45], [8.19, 4.77, 7.18], [6.05, 2.25, 2.0]]}}, "density": {"method": "The volume that VASP's r²SCAN+rVV10 gave after the learned potential's quench.", "known_error": "It was 4% from the measured density (root mean square) in 45 oxide glasses and dense films.", "g_per_cm3": 5.1}, "thermal_conductivity": {"method": "Calculated by the harmonic theory of Allen and Feldman, in r²SCAN+rVV10 without spin, by our plane-wave PAW DFT code. That relaxed the cell's atoms again at its volume, to 0.003 eV/Å, and found its force constants by perturbation theory, at 500 eV and Γ. They were interpolated to 4×4×4 wavevectors, with the long-ranged forces of the Born charges. A mode's diffusivity sums its couplings to the others by the heat flux, and we gave that sum's delta function a Gaussian's standard deviation of 1.2 meV, which is four spacings of the lower half of the modes. The modes have Bose–Einstein statistics, and the structure is frozen at every temperature. Anharmonicity, the long free paths of sound waves, any electrons' heat and a film's interfaces are left out.", "known_error": "It usually reads low, and it failed its check on films. For about 55 bulk oxide glasses at room temperature, it gave a median 0.8 of the measured value, and 0.65 to 1.1 for eight in ten. About a quarter of those were measured as diffusivities, which we multiplied by our own heat capacities. For 19 oxide and nitride films the median was 0.8 too, but that range was 0.5 to 1.6, and it predicted the changes between one laboratory's films no better than assuming none. In–Zn and In–Ga–Zn oxides read 0.45 to 0.75, and no oxide of Hf or Zr could be checked. Other temperatures are nearly unchecked, and the cold values can be much lower still, as Si₃N₄'s was at 100 K.", "at_300_k_w_per_m_k": 0.924, "along_x_y_and_z_at_300_k_w_per_m_k": [0.925, 0.91, 0.937], "by_temperature_w_per_m_k": {"100 K": 0.437, "150 K": 0.624, "200 K": 0.76, "250 K": 0.856, "300 K": 0.924, "400 K": 1.01, "500 K": 1.06, "600 K": 1.09}}, "dielectric_response": {"method": "Perturbation theory in r²SCAN+rVV10 by our DFT code, on a shifted 2×2×2 mesh, with the ions' part from the harmonic modes at Γ. One soft mode can dominate that part in a cell.", "known_error": "These weren't themselves checked against measurements. In 356 oxide cells both constants were a median 2% above those of a method in VASP, whose static constant erred by about 25% against measured oxides. That one was 1.6 to 1.8 times too high for five of nine films with much La or Zr, and only 0.4 to 0.6 of the four highest measured constants, those of Nb₂O₅, SrTa₂O₆, LaLuO₃ and a bismuth borate.", "electronic_dielectric_constant": 4.16, "static_dielectric_constant": 18.4, "mean_born_charges_e": {"Hf": 4.95, "O": -2.37, "Si": 3.58, "Zr": 5.12}}, "run_times": ["r²SCAN+rVV10 relaxation, perturbation theory with a field and Allen–Feldman sums in our DFT code (99 atoms): 557 s on 16 vCPUs (AMD EPYC)."]}